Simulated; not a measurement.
{"formula": "AlNbVO6", "space_group": "P4_2nm", "property": "Bader charges", "method": {"name": "r²SCAN+U (U = 1 eV on V), with Bader's analysis of the density", "program": "our DFT code", "known_error": "In our tests on over 100 crystals, our DFT code's and VASP's mean charges of an element differed by 0.01 e in the median, and by about 0.3 e at most, in perchlorates, where our DFT code's match a calculation with all the electrons."}, "notes": ["A Bader charge is not an oxidation state: in a salt it's usually smaller, and in an alloy it also counts how the atoms share the space.", "Our own script averages the atoms' charges, and gives any maximum of the density on a bond between two like atoms of a non-metal or metalloid to those atoms.", "The remaining notes are on the crystal's structure and ground state.", "r²SCAN+U can choose the wrong magnetic order, or give one to a crystal that really has none.", "A U can give moments to a compound with one d electron that really has none, as it does the metal SrVO₃, and VO₂, whose ions really pair."], "structure": {"cell": {"a": 4.53, "c": 8.875}, "sites": [["Al", "2a", 0, 0, 0], ["Nb", "2a", 0, 0, 0.3392], ["V", "2a", 0, 0, 0.6703], ["O", "4c", 0.1903, 0.1903, 0.8354], ["O", "4c", 0.2026, 0.2026, 0.1603], ["O", "4c", 0.2044, 0.2044, 0.4982]], "relaxed_in": "r²SCAN+U (U = 1 eV on V)", "starting_structure": "a calculated one from the Alexandria database"}, "values": {"mean_charges_e": {"Al": 2.6, "Nb": 2.92, "V": 2.25, "O": -1.3}, "mean_basin_volumes_Å3": {"Al": 3.2, "Nb": 8.8, "V": 6.9, "O": 12.0}}, "ground_state": {"method": "r²SCAN+U", "program": "our DFT code", "energy_above_hull_meV_per_atom": 36, "magnetic_order": "antiferromagnetic"}, "run_times": {"this_property": ["Our DFT code, r²SCAN+U single point with Bader charges (18 atoms, 192 k-points, spin-polarised): 30 s on 16 vCPUs (AMD EPYC)."]}}